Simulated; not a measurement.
{"formula": "Ti6ON2", "space_group": "P-31m", "property": "phonon-limited electrical resistivity", "method": {"name": "Harmonic phonons and their coupling to the electrons by linear response in r²SCAN, without spin–orbit coupling, and then the Boltzmann equation, whose result our own script scales to the converged plasma energy", "program": "dft", "known_error": "In our tests it gave 0.35 to 1.6 times the measured resistivities of 37 compounds, and typically 0.85 times."}, "notes": ["The mesh of phonons stands for a supercell 11 Å wide. The electrons' smearing of 0.4 eV, with which the phonons were calculated, can hide a weak charge-density wave. For the sums over the Fermi surface, the phonons and their coupling were interpolated onto a much denser mesh.", "The resistivity that is given without an axis is the inverse of the conductivity's mean over directions, the mean free path is a mean too, and the plasma energy a root mean square.", "In our tests on 20 superconductors, λ in r²SCAN was typically 1.5 times the value inferred from experiment."], "caution": "Some of these results are doubtful; see the notes after them.", "values": {"resistivity_300K_microohm_cm": 49, "resistivity_by_axis_300K_microohm_cm": {"a": 62, "c": 35}, "resistivity_rise_300K_percent_per_K": 0.44, "resistivity_77K_microohm_cm": 3.3, "resistivity_of_8nm_wire_along_best_of_three_axes_300K_microohm_cm": 44, "current_weighted_mean_free_path_300K_nm": 3.8, "drude_lifetime_300K_fs": 11, "electronic_thermal_conductivity_by_wiedemann_franz_300K_W_per_m_K": 15, "plasma_energy_eV": 3.1, "plasma_energy_by_axis_eV": {"a": 2.7, "c": 3.7}, "root_mean_square_fermi_speed_1e6_m_per_s": 0.27, "states_of_both_spins_at_fermi_level_per_eV_per_atom": 0.59, "electron_phonon_coupling_lambda": 0.43, "transport_electron_phonon_coupling": 0.45, "phonon_energy_below_which_half_of_the_transport_coupling_lies_meV": 31, "phonon_energy_below_which_half_of_the_resistivity_at_77K_lies_meV": 26}, "structure": {"cell": {"a": 5.171, "c": 4.762}, "sites": [["Ti", "6k", 0.3373, 0, 0.2528], ["O", "1a", 0, 0, 0], ["N", "2c", "1/3", "2/3", 0]], "relaxed_in": "r²SCAN", "starting_structure": "a calculated one from the Alexandria database"}, "ground_state": {"method": "r²SCAN", "program": "dft", "energy_above_hull_meV_per_atom": 15, "magnetic_order": "none"}, "notes_on_the_results": {"notes": ["The density of states is averaged over much less than 0.1 eV, and a mean over that range differs from it.", "In μΩ cm, the resistivity is 1207 times the transport coupling, λ_tr, over the square of the plasma energy in eV, times 0.84 for how fully 300 K excites the phonons, and times 1.00 for the rest: the current favours the states that scatter least, and the bands change within kT of the Fermi level. The rise with temperature and the value at 77 K are by Ziman's formula, which at 77 K lay 10 to 80% above the full Boltzmann equation in our tests.", "The wire is a square one along c, the best of three directions at right angles, whose walls scatter every electron diffusely. Wires in other directions may differ: in our two tests on cubic metals, they gave up to 7% more in NiAl, and about twice as much in ReO₃.", "The mean free path isn't scaled to the converged plasma energy, and its convergence with the mesh for the Fermi surface wasn't checked. With an eighth of the points on the mesh for the Fermi surface, the resistivity comes out within 1%, and the wire's differs by 1%. The full mesh's density of states is within 3% of the converged one. The phonons' own mesh wasn't refined. At q = (0, 0, 0.5) and q = (0.5, 0, 0.5) in the reciprocal axes of the cell that is given, where a distortion would double the primitive cell, the phonons are merely interpolated, so an instability there could be missed."]}, "run_times": {"this_property": ["r²SCAN single point, 2 runs (9 atoms): 4 s (96 k-points) and 13 s (1,100 k-points) on 4 vCPUs.", "r²SCAN relaxation (9 atoms, 392 k-points, 4 steps): 42 s on 4 vCPUs (AMD EPYC 7R43).", "r²SCAN DFPT electron–phonon coupling with its ground state, Boltzmann resistivity and Eliashberg equations (9 atoms, 324 k-points, 12-point q-mesh, 6,144-point fine k- and q-mesh): 17 min on 60 vCPUs (Intel Xeon).", "Together these used 17 vCPU-hours."]}}